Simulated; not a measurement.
{"formula": "La5Ni4", "space_group": "C2/m", "property": "orbital make-up of the electronic states", "method": {"name": "r²SCAN, with Löwdin's projections of the states", "program": "our DFT code", "known_error": "In our tests on 61 crystals, our DFT code and VASP agreed within 0.05 eV on a centre and 1 point on a share nine times in ten, but another choice of orbitals often changes a share by 10 to 60% of itself, and typically moves a centre by 0.1 eV, or by 0.3 for an early metal's d and 0.7 for a metal's p."}, "notes": ["Our DFT code projects the states on free atoms' orbitals, made orthogonal by Löwdin's method, and our own script averages over energy, so counts and shares are approximate.", "A shell's centre is the mean energy of the middle 80% of its filled states, over all its element's atoms, and its marks are the means around their 10% and 90% points. Its count includes its share of the bonds, so a formally empty shell has one too.", "Energies are from the Fermi level, and states are counted down to −12 eV, or −17 for La 5d. A shell may have gaps between its marks, so its centre is a mean and needn't be a level. Weight in a distant band can pull a mark far out, and the centre too.", "Densities of states are of both spins, and are converged to about 5%, except beside narrow peaks and in dips. Those at the Fermi level are averaged over about 0.1 eV, so beside a steep edge they take in its tail.", "The rest of the states lies in shells that aren't named, such as most elements' outer s, or in no orbital, as between the atoms. Most metals' empty p shells aren't projected on, so their neighbours' counts and shares take in part of that weight.", "The d shell of La is wide enough to take in part of the neighbours' states, so its weight in the filled states and at the Fermi level can be too high.", "The f shell of La is empty in the free atom, so its count is mixed in from other states, and its weight in the filled states and at the Fermi level depends much on the projection."], "structure": {"cell": {"a": 11.979, "b": 3.823, "c": 10.289, "beta": 109.61}, "sites": [["La", "2a", 0, 0, 0], ["La", "4i", 0.0995, 0, 0.3966], ["La", "4i", 0.224, 0, 0.817], ["Ni", "4i", 0.3986, 0, 0.394], ["Ni", "4i", 0.4603, 0, 0.1788]], "relaxed_in": "r²SCAN", "starting_structure": "a calculated one from the Alexandria database"}, "values": {"filled_shells": {"La 5d": {"electrons_per_atom": 2.4, "centre_eV": -1.71, "lower_mark_eV": -3.4, "upper_mark_eV": -0.2}, "La 4f": {"electrons_per_atom": 0.2, "centre_eV": -1.46, "lower_mark_eV": -2.7, "upper_mark_eV": -0.2}, "Ni 3d": {"electrons_per_atom": 8.8, "centre_eV": -1.89, "lower_mark_eV": -2.6, "upper_mark_eV": -1.2}}, "states_at_the_fermi_level_per_eV_per_atom": 0.95, "mean_states_per_eV_per_atom_in_ranges_from_the_fermi_level": {"−1.5 to 0 eV": 1.17, "−0.3 to 0 eV": 0.98, "0 to 0.3 eV": 0.85, "0 to 1.5 eV": 1.09}, "shares_at_the_fermi_level_percent": {"La 5d": 63, "Ni 3d": 16, "La 4f": 6, "the rest": 15}, "states_at_the_fermi_level_per_eV_per_atom_of_its_element": {"La 5d": 1.08, "La 4f": 0.1, "Ni 3d": 0.35}}, "ground_state": {"method": "r²SCAN", "program": "our DFT code", "energy_above_hull_meV_per_atom": 16, "magnetic_order": "none"}, "notes_on_the_results": {"notes": ["Within 1.5 eV of the Fermi level the density of states, per eV and atom and averaged over about 0.1 eV, is highest (3.24) at the lower end of that range. Within 1.5 eV of the Fermi level it is lowest (0.42) at −0.85 eV."]}, "run_times": {"this_property": ["Our DFT code, r²SCAN single point with density of states (9 atoms, 10×10×10 k-mesh, 19×19×19 k-mesh for the density of states): 3.5 min on 16 vCPUs (AMD EPYC)."]}}